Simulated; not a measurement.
{"formula": "MnSnOCl2", "space_group": "Cmcm", "property": "electric field gradients and quadrupole couplings", "method": {"name": "r²SCAN+U+rVV10 (U = 1.7 eV on Mn)", "program": "dft", "known_error": "In our tests on 74 crystals, none a known magnet or with a U, 83 quadrupole couplings lay typically 10% from the measured ones, but small ones can be far off, and in four salts with nearly degenerate d orbitals Fe's Mössbauer splittings were mostly 1.6 to 3 times too large."}, "notes": ["The gradients are for atoms at rest. Vzz is the tensor's principal value of largest size. A coupling is the size of eQVzz/h, for the isotope's tabulated quadrupole moment Q (Stone, IAEA, INDC(NDS)-0833, 2021).", "Spin–orbit coupling is left out, which can move the gradients at and beside Sn. In our tests it moved some heavy elements' by next to nothing, and Bi's in Bi₂Se₃ by over half.", "The gradients are those of the magnetic state, whose order, uneven filling of the orbitals or slight distortion can give a site a gradient or an asymmetry that the structure's symmetry forbids. Where it makes a site's atoms differ, the largest is given. An NQR line leaves out the hyperfine field of that order, which would split it.", "The remaining notes are on the crystal's structure and ground state.", "In our tests on five chlorides and bromides, the gap in r²SCAN with a U was up to 1.5 eV too narrow.", "r²SCAN+U+rVV10 can choose the wrong magnetic order, or give one to a crystal that really has none."], "caution": "Some of these results are doubtful; see the notes after them.", "values": {"sites": {"Mn": {"Vzz_1e21_V_per_m2": -1.05, "asymmetry": 0.09, "isotope": "55Mn", "quadrupole_coupling_size_MHz": 8.37, "highest_NQR_line_MHz": 2.51}, "Sn": {"Vzz_1e21_V_per_m2": 17.3, "asymmetry": 0.81}, "O": {"Vzz_1e21_V_per_m2": 4.13, "asymmetry": 0.17, "isotope": "17O", "quadrupole_coupling_size_MHz": 2.56, "highest_NQR_line_MHz": 0.763}, "Cl": {"Vzz_1e21_V_per_m2": 1.44, "asymmetry": 0.2, "Vzz_axis": "at 44° to its shortest bond (to Mn)", "isotope": "35Cl", "quadrupole_coupling_size_MHz": 2.85, "highest_NQR_line_MHz": 1.44}}}, "structure": {"cell": {"a": 3.485, "b": 13.85, "c": 8.502}, "sites": [["Mn", "4a", 0, 0, 0], ["Sn", "4c", 0, 0.336, 0.25], ["O", "4c", 0, 0.9335, 0.25], ["Cl", "8f", 0, 0.3774, 0.5649]], "relaxed_in": "r²SCAN+U+rVV10 (U = 1.7 eV on Mn)", "starting_structure": "a calculated one from the Alexandria database"}, "ground_state": {"method": "r²SCAN+U+rVV10", "program": "dft", "energy_above_hull_meV_per_atom": 110, "magnetic_order": "antiferromagnetic"}, "notes_on_the_results": {"notes": ["By Löwdin's projections, Cl's p orbital along the axis of Vzz holds 1.85 electrons, and the two across it 1.83 each on average. These counts move charge from anions to cations, so they compare only between sites with like neighbours, and to about 0.03 electron. In our tests an imbalance of under 0.2 electron followed the gradient poorly.", "Where the asymmetry is near 1, Vzz's sign and axis say little."]}, "run_times": {"this_property": ["r²SCAN+U+rVV10 single point with electric field gradients (20 atoms, 120 k-points, spin-polarised): 86 s on 16 vCPUs (Intel Xeon).", "r²SCAN+U+rVV10 single point (20 atoms, 120 k-points, spin-polarised): 68 s on 16 vCPUs (Intel Xeon).", "Together these used 41 vCPU-minutes."]}}